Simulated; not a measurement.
{"material": "amorphous In₆₉Sn₂₁Zn₁₀ oxide", "nominal_atomic_percent": {"In": 27.01, "O": 60.86, "Sn": 8.22, "Zn": 3.91}, "how_its_cells_were_made": "The learned potential PET-MAD-S 1.6 cooled 6 melts of about 99 atoms (starting temperature 3300 to 4000 K) at 73 to 250 K/ps, with its pressure corrected to DFT's, to 45% of their starting temperature, and then to 300 K in a few ps. VASP, in r²SCAN+rVV10 without spin, then relaxed each glass's atoms and volume at 0 K. Springs kept the hot anions from pairing. So fast a quench leaves more disorder than a real glass has, and the composition may really crystallise or unmix.", "cell": "Number 4 of 6. One cell's values scatter about the glass's.", "atoms_in_the_cell": {"In": 26, "O": 59, "Sn": 8, "Zn": 4}, "structure": {"method": "A learned potential's quench, last relaxed in r²SCAN+rVV10 by our DFT code.", "cubic_cell_side_angstrom": 10.812, "positions_angstrom": {"In": [[7.49, 9.64, 2.48], [4.59, 2.98, 5.9], [6.31, 7.82, 7.87], [9.75, 4.48, 3.2], [9.12, 5.43, 8.31], [2.18, 3.6, 7.95], [5.9, 4.2, 8.85], [2.02, 5.54, 3.3], [1.7, 8.31, 5.08], [4.99, 1.04, 8.68], [0.32, 4.91, 10.76], [2.05, 2.45, 3.3], [5.33, 10.16, 5.61], [7.92, 0.25, 9.68], [2.07, 9.76, 1.84], [7.53, 4.85, 5.62], [7.93, 3.2, 0.37], [3.82, 6.16, 10.19], [7.46, 1.98, 3.69], [4.57, 7.4, 2.72], [0.06, 8.8, 10.07], [2.91, 9.1, 8.15], [4.04, 6.43, 6.31], [10.5, 7.67, 2.56], [8.0, 1.91, 6.75], [5.02, 1.0, 1.78]], "O": [[4.09, 9.2, 1.81], [0.81, 9.33, 3.4], [6.64, 2.12, 9.63], [0.26, 5.59, 1.9], [9.15, 8.75, 4.18], [7.47, 6.58, 9.06], [2.13, 7.45, 7.0], [6.11, 0.24, 3.59], [6.34, 3.27, 4.92], [0.58, 6.77, 4.24], [6.18, 6.46, 5.88], [3.25, 9.85, 4.97], [8.82, 6.45, 6.48], [5.69, 5.57, 2.84], [4.32, 2.98, 8.08], [8.33, 4.99, 1.36], [3.47, 3.95, 3.21], [0.41, 1.2, 3.52], [3.41, 5.99, 1.47], [9.05, 3.47, 5.18], [6.1, 9.79, 9.09], [8.99, 2.7, 2.43], [9.44, 4.09, 9.89], [1.07, 9.9, 8.69], [2.09, 5.13, 9.53], [6.11, 7.64, 0.72], [3.17, 4.52, 6.22], [0.87, 0.18, 0.57], [8.55, 0.77, 5.06], [3.92, 2.79, 0.5], [9.05, 1.46, 0.11], [9.23, 10.7, 2.49], [7.53, 3.92, 7.56], [3.33, 6.98, 4.33], [0.27, 4.64, 7.46], [8.36, 6.03, 3.87], [6.54, 8.05, 3.48], [2.96, 0.9, 2.11], [6.24, 2.73, 1.95], [8.9, 9.29, 9.99], [3.33, 1.76, 4.86], [10.57, 6.73, 9.45], [3.41, 0.22, 7.5], [4.57, 8.5, 6.94], [1.08, 2.02, 6.68], [0.59, 10.12, 5.9], [3.66, 8.22, 9.89], [4.82, 6.0, 8.31], [5.56, 4.91, 10.77], [0.96, 2.84, 1.24], [9.15, 0.9, 8.08], [5.94, 1.13, 6.7], [7.1, 9.12, 6.31], [8.64, 7.87, 1.57], [1.01, 8.17, 0.96], [6.49, 10.55, 0.86], [3.96, 0.27, 10.43], [0.8, 3.97, 4.1], [1.52, 2.12, 9.28]], "Sn": [[4.73, 4.21, 1.68], [2.34, 1.63, 0.17], [7.31, 6.45, 2.13], [7.84, 7.66, 5.19], [5.09, 9.3, 10.81], [10.12, 10.53, 4.37], [2.21, 0.53, 5.93], [10.32, 1.35, 1.61]], "Zn": [[0.25, 0.9, 8.32], [0.07, 3.57, 5.86], [7.99, 7.71, 10.47], [1.04, 6.33, 8.04]]}}, "density": {"method": "The volume that VASP's r²SCAN+rVV10 gave after the learned potential's quench.", "known_error": "It was 4% from the measured density (root mean square) in 45 oxide glasses and dense films.", "g_per_cm3": 6.75}, "thermal_conductivity": {"method": "Calculated by the harmonic theory of Allen and Feldman, in r²SCAN+rVV10 without spin, by our plane-wave PAW DFT code. That relaxed the cell's atoms again at its volume, to 0.003 eV/Å, and found its force constants by perturbation theory, at 500 eV and Γ. They were interpolated to 4×4×4 wavevectors, with the long-ranged forces of the Born charges. A mode's diffusivity sums its couplings to the others by the heat flux, and we gave that sum's delta function a Gaussian's standard deviation of 1 meV, which is four spacings of the lower half of the modes. The modes have Bose–Einstein statistics, and the structure is frozen at every temperature. Anharmonicity, the long free paths of sound waves, any electrons' heat and a film's interfaces are left out.", "known_error": "It usually reads low, and it failed its check on films. For about 55 bulk oxide glasses at room temperature, it gave a median 0.8 of the measured value, and 0.65 to 1.1 for eight in ten. About a quarter of those were measured as diffusivities, which we multiplied by our own heat capacities. For 19 oxide and nitride films the median was 0.8 too, but that range was 0.5 to 1.6, and it predicted the changes between one laboratory's films no better than assuming none. In–Zn and In–Ga–Zn oxides read 0.45 to 0.75, and no oxide of Hf or Zr could be checked. Other temperatures are nearly unchecked, and the cold values can be much lower still, as Si₃N₄'s was at 100 K.", "at_300_k_w_per_m_k": 0.751, "along_x_y_and_z_at_300_k_w_per_m_k": [0.77, 0.784, 0.7], "by_temperature_w_per_m_k": {"100 K": 0.425, "150 K": 0.556, "200 K": 0.647, "250 K": 0.709, "300 K": 0.751, "400 K": 0.802, "500 K": 0.829, "600 K": 0.845}}, "dielectric_response": {"method": "Perturbation theory in r²SCAN+rVV10 by our DFT code, on a shifted 2×2×2 mesh, with the ions' part from the harmonic modes at Γ. One soft mode can dominate that part in a cell.", "known_error": "These weren't themselves checked against measurements. In 356 oxide cells both constants were a median 2% above those of a method in VASP, whose static constant erred by about 25% against measured oxides. That one was 1.6 to 1.8 times too high for five of nine films with much La or Zr, and only 0.4 to 0.6 of the four highest measured constants, those of Nb₂O₅, SrTa₂O₆, LaLuO₃ and a bismuth borate.", "electronic_dielectric_constant": 4.45, "static_dielectric_constant": 16.2, "mean_born_charges_e": {"In": 3.29, "O": -2.14, "Sn": 3.98, "Zn": 2.17}}, "notes_on_the_results": {"remarks": ["1 of the 6 melts showed Bragg peaks at first, and ended amorphous only when cooled again, faster."]}, "run_times": ["r²SCAN+rVV10 relaxation, perturbation theory with a field and Allen–Feldman sums in our DFT code (97 atoms): 883 s on 16 vCPUs (AMD EPYC)."]}